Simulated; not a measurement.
{"formula": "Sr11In7", "space_group": "Fm-3m", "property": "a calculation that gave no result", "of": {"calculation": "the vibrations' shifts with pressure"}, "method": {"name": "the vibrations' shifts with pressure, for the crystal as relaxed in r²SCAN", "program": "dft"}, "caution": "The crystal's structure or ground state is in some doubt; see the notes after the results.", "structure": {"cell": {"a": 17.815}, "sites": [["Sr", "4a", 0, 0, 0], ["Sr", "4b", 0.5, 0.5, 0.5], ["Sr", "32f", 0.3705, 0.3705, 0.3705], ["Sr", "48h", 0, 0.1677, 0.1677], ["In", "24e", 0.2813, 0, 0], ["In", "32f", 0.19, 0.19, 0.19]], "relaxed_in": "r²SCAN", "starting_structure": "a calculated one from the Materials Project"}, "ground_state": {"method": "r²SCAN", "program": "dft", "energy_above_hull_meV_per_atom": 11, "magnetic_order": "antiferromagnetic"}, "notes_on_the_results": {"notes": ["The force constants of the relaxed, squeezed and stretched cells couldn't all be had. The electrons, or their response, did not reach self-consistency.", "The remaining notes are on the crystal's structure and ground state.", "DFT often gives a metal weak moments that the real one lacks, so this one's may not be real."]}, "run_times": {"this_calculation": ["r²SCAN relaxation in a fixed cell, 5 runs (72 atoms, 36 k-points, spin-polarised): from 4.5 min (2 steps) to 10 min (3 steps) on 16 vCPUs (AMD EPYC), summing to 31 min.", "r²SCAN finite-difference Γ-point phonons with their ground state, with its SCF unconverged, 2 runs (72 atoms, 36 k-points, spin-polarised): 75 min to 2.0 h each on 32 vCPUs (AMD EPYC).", "Together these used 113 vCPU-hours."]}}